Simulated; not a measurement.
{"formula": "Cu2OF2", "space_group": "Ibam", "property": "magnetic ground state among collinear orders", "method": {"name": "r²SCAN+U (U = 3 eV on Cu)", "program": "dft", "known_error": "It can choose the wrong order, or give one to a crystal that really has none, and on three antiferromagnets of divalent Cu in our tests, r²SCAN with a U made the strongest coupling 1.3 to 1.9 times the measured one. Its competing phases and elements may have used one too. Put on one zero, their energies agreed within 0.13 meV per atom in nine of ten, but about one magnetic run in fifty ended in another state."}, "notes": ["The moments are spins alone, and a site's is that within a sphere whose radius is about 0.4 of its atom's shortest bond.", "In our tests on five chlorides and bromides, the gap in r²SCAN with a U was up to 1.5 eV too narrow. We have tested no fluoride, whose gap may be several eV too narrow."], "caution": "Some of these results are doubtful; see the notes after them.", "values": {"magnetic_order": "antiferromagnetic", "kind_of_order_is_decided_in_this_method": true, "net_moment_μB_per_formula_unit": 0.0, "site_moments_μB": {"Cu": [0.69, -0.69]}, "list_of_orders": [{"order": "the ground state's order (spins opposed in none of the Cu–Cu pairs at 2.84 Å, all at 3.16 Å and all at 3.56 Å)", "energy_meV_per_magnetic_atom": -28}, {"order": "spins opposed in none of the Cu–Cu pairs at 2.84 Å, all at 3.16 Å and none at 3.56 Å", "energy_meV_per_magnetic_atom": -27}, {"order": "spins opposed in half of the Cu–Cu pairs at 2.84 Å, half at 3.16 Å and half at 3.56 Å", "energy_meV_per_magnetic_atom": -10.7}, {"order": "spins opposed in all of the Cu–Cu pairs at 2.84 Å, none at 3.16 Å and all at 3.56 Å", "energy_meV_per_magnetic_atom": -10.0}, {"order": "parallel spins", "energy_meV_per_magnetic_atom": 0}]}, "structure": {"cell": {"a": 4.991, "b": 8.763, "c": 5.116}, "sites": [["Cu", "8j", 0.215, 0.1051, 0], ["O", "4a", 0, 0, 0.25], ["F", "8j", 0.0907, 0.3356, 0]], "relaxed_in": "r²SCAN+U (U = 3 eV on Cu)", "starting_structure": "a calculated one from the Open Quantum Materials Database"}, "ground_state": {"method": "r²SCAN+U", "program": "dft", "energy_above_hull_meV_per_atom": 212}, "notes_on_the_results": {"notes": ["By their coarse meshes of k-points, the list's energies can be several meV off.", "Started from a learned potential's guess instead, DFT relaxes the crystal into another form, with space group Ibam and 11.01 Å³ per atom, which is 195 meV per atom lower. That form is antiferromagnetic, with moments of up to 0.70 μB within atomic spheres.", "The crystal lies 212 meV per atom above another structure of this formula, one from our own calculations in space group C2/c.", "Spins are parallel out to 2.83 Å, and opposed in all of the Cu–Cu pairs at 3.15 Å and in all at 3.34 Å. The spins form (011) layers 0.9 to 1.3 Å apart, two up and two down.", "This is the lowest state found from 16 collinear starts. The list's distances and energies, per Cu, are from rougher runs with fewer k-points, on the structure relaxed from parallel spins. With the two compared states relaxed and with the full k-points, this state lies 28 meV per Cu below parallel spins. The list leaves out further states, from −9.7 up.", "The electrons with a U may settle in several states, and this is the lowest that a search found in this cell."]}}